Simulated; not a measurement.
{"formula": "Y3CoRh", "space_group": "P2_1/m", "property": "orbital make-up of the electronic states", "method": {"name": "r²SCAN, with Löwdin's projections of the states", "program": "our DFT code", "known_error": "In our tests on 61 crystals, our DFT code and VASP agreed within 0.05 eV on a centre and 1 point on a share nine times in ten, but another choice of orbitals often changes a share by 10 to 60% of itself, and typically moves a centre by 0.1 eV, or by 0.3 for an early metal's d and 0.7 for a metal's p."}, "notes": ["Our DFT code projects the states on free atoms' orbitals, made orthogonal by Löwdin's method, and our own script averages over energy, so counts and shares are approximate.", "A shell's centre is the mean energy of the middle 80% of its filled states, over all its element's atoms, and its marks are the means around their 10% and 90% points. Its count includes its share of the bonds, so a formally empty shell has one too.", "Energies are from the Fermi level, and states are counted down to −12 eV, or −17 for Y 4d. A shell may have gaps between its marks, so its centre is a mean and needn't be a level. Weight in a distant band can pull a mark far out, and the centre too.", "Densities of states are of both spins, and are converged to about 5%, except beside narrow peaks and in dips. Those at the Fermi level are averaged over about 0.1 eV, so beside a steep edge they take in its tail.", "The rest of the states lies in shells that aren't named, such as most elements' outer s, or in no orbital, as between the atoms. Most metals' empty p shells aren't projected on, so their neighbours' counts and shares take in part of that weight.", "The d shell of Y is wide enough to take in part of the neighbours' states, so its weight in the filled states and at the Fermi level can be too high.", "The remaining notes are on the crystal's structure and ground state.", "r²SCAN puts the magnetic metals Cr, Fe and Co too low in energy beside many of their compounds, so one that has been made can seem unstable, most of all where that element is among its competing phases.", "r²SCAN can give a metal moments that are too large, or that the real one lacks, and can choose the wrong order."], "structure": {"cell": {"a": 7.602, "b": 3.927, "c": 8.291, "beta": 110.38}, "sites": [["Y", "2e", 0.0994, 0.25, 0.2328], ["Y", "2e", 0.3065, 0.25, 0.9244], ["Y", "2e", 0.6354, 0.25, 0.3998], ["Co", "2e", 0.0413, 0.25, 0.5628], ["Rh", "2e", 0.6368, 0.25, 0.811]], "relaxed_in": "r²SCAN", "starting_structure": "a calculated one from the Alexandria database"}, "values": {"filled_shells": {"Y 4d": {"electrons_per_atom": 2.0, "centre_eV": -1.89, "lower_mark_eV": -3.3, "upper_mark_eV": -0.3}, "Co 3d": {"electrons_per_atom": 7.9, "centre_eV": -2.09, "lower_mark_eV": -3.6, "upper_mark_eV": -0.8}, "Rh 4d": {"electrons_per_atom": 8.4, "centre_eV": -2.56, "lower_mark_eV": -3.1, "upper_mark_eV": -1.7}}, "states_at_the_fermi_level_per_eV_per_atom": 0.68, "mean_states_per_eV_per_atom_in_ranges_from_the_fermi_level": {"−1.5 to 0 eV": 0.8, "−0.3 to 0 eV": 0.71, "0 to 0.3 eV": 0.68, "0 to 1.5 eV": 1.13}, "shares_at_the_fermi_level_percent": {"Y 4d": 62, "Co 3d": 12, "Rh 4d": 6, "the rest": 20}, "states_at_the_fermi_level_per_eV_per_atom_of_its_element": {"Y 4d": 0.7, "Co 3d": 0.41, "Rh 4d": 0.21}}, "ground_state": {"method": "r²SCAN", "program": "our DFT code", "energy_above_hull_meV_per_atom": 40, "magnetic_order": "antiferromagnetic"}, "notes_on_the_results": {"notes": ["Within 1.5 eV of the Fermi level the density of states, per eV and atom and averaged over about 0.1 eV, is highest (1.60) at +0.90 eV. Within 1.5 eV of the Fermi level it is lowest (0.62) at +0.10 eV."]}, "run_times": {"this_property": ["Our DFT code, r²SCAN single point with density of states (20 atoms, 135 k-points, 765-point k-mesh for the density of states, spin-polarised): 4.2 min on 16 vCPUs (AMD EPYC)."]}}